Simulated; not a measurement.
{"formula": "CaSbSe2F", "space_group": "P4/nmm", "property": "lattice thermal conductivity", "of": {"temperature_K": 300}, "method": {"name": "the phonons' Boltzmann equation by relaxation times, with three-phonon and isotope scattering but none by electrons, and wave-like tunnelling between branches, on forces from r²SCAN+rVV10", "program": "The DFT code and phono3py 4.13, with our own scripts for the force constants", "known_error": "In our tests near 300 K, some in PBEsol, crystals that were too anharmonic for this method or had imaginary modes came out at 0.3 to 4 times the measured value."}, "notes": ["The crystal is taken as perfectly ordered, and any mixing of its elements on one kind of site, as in a solid solution, would usually lower the conductivity, and greatly if their masses differ widely.", "An element's sites are numbered in the order in which the structure lists them.", "The supercells' electrons are smeared by 0.2 eV, which weakens any anomaly that comes from the Fermi surface.", "The values leave out spin–orbit coupling.", "The remaining notes are on the crystal's structure and ground state.", "The ground state's two gaps alone don't show whether spin–orbit coupling has inverted the bands."], "caution": "Some of these results are doubtful; see the notes after them.", "values": {"conductivity_W_per_m_K": null}, "structure": {"origin_choice": 2, "cell": {"a": 3.983, "c": 14.131}, "sites": [["Ca", "2c", 0.25, 0.25, 0.0912], ["Sb", "2c", 0.25, 0.25, 0.6388], ["Se", "2c", 0.25, 0.25, 0.3888], ["Se", "2c", 0.25, 0.25, 0.8182], ["F", "2a", 0.75, 0.25, 0]], "relaxed_in": "r²SCAN+rVV10", "starting_structure": "a calculated one from the Alexandria database"}, "ground_state": {"method": "r²SCAN+rVV10", "program": "dft", "energy_above_hull_meV_per_atom": 22, "magnetic_order": "none"}, "notes_on_the_results": {"notes": ["The conductivity isn't settled, since the fitted force constants give imaginary phonons, among them one of 70i cm⁻¹ at Γ, moving the atoms mostly perpendicular to c, with 62% of its kinetic energy on Se (62% on Se1) and 38% on Sb. That may be the fit's error or a real instability.", "With the imaginary modes simply left out, phono3py gives 2.9 W/(m K) at 300 K, as a mean over directions, with principal values from 0.60 to 4.0. That is by relaxation times and tunnelling, and without four-phonon scattering. It may be far off, and counts as no value. In our test in DFT, five real crystals with modes of up to 110i cm⁻¹ came out at 0.3 to 1.9 times their measured conductivities.", "In r²SCAN+rVV10 the crystal has no gap, or one of under 0.1 eV. Heat that electrons carry, which is most of a good metal's, is left out, and so is their scattering of phonons. In our test, InAs, InSb and black phosphorus, whose calculated gaps are under 0.1 eV, came within 13% of their measured conductivities. Cu, TiC and θ-TaN came within 15% of the lattice's part in published calculations that have that scattering, but W was 4 times as high. Al was about 2 to 3.5 times as high as published even without it. TiN, HfN, TaC and NbC, which were checked for their high values, were 4 to 9 times as high as published lattice parts.", "Its harmonic spectrum, by frozen waves, leaves it unsettled whether any mode is imaginary. The lowest came out at 90i cm⁻¹ at Γ. This metal's bands cross so steeply that the k-mesh of its ground state shows a gap. In our test on such a metal, KMo₃Se₃, a strongly imaginary mode vanished with three times the k-points along its chains.", "The remaining notes are on the crystal's structure and ground state.", "The ground state's bands, in r²SCAN+rVV10, touch or overlap only slightly, and that functional can close a real gap."]}, "run_times": {"this_property": ["Drawing of randomly displaced supercells: 1 s on 4 vCPUs (Intel Xeon).", "r²SCAN+rVV10 single point, 86 runs: from 18 s (30 atoms, 30 k-points) to 89 s (50 atoms, 54 k-points) on 16 vCPUs, summing to 82 min.", "phono3py, harmonic phonons, after a fit of force constants to given forces (10 atoms, 1,125 q-points): 11 s on 16 vCPUs (Intel Xeon).", "phono3py, phonon Boltzmann transport by relaxation times with three-phonon scattering, after a fit of force constants to given forces (10 atoms, 1,125 q-points): 71 s on 16 vCPUs (Intel Xeon).", "Together these used 22 vCPU-hours."]}}